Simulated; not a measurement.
{"material": "amorphous Nd₀.₇Ta₀.₃O₁.₈ on GaN", "family": "amorphous insulators on GaN and silicon carbide", "design": {"channel": "GaN", "host": "Nd", "guest": "Ta", "share": 0.3, "nitrogen": 0}, "what": "one periodic stack of amorphous Nd₀.₇Ta₀.₃O₁.₈ and GaN(0001), with two interfaces", "formula": "Ga120Nd25Ta11H18N120O74", "method": "Quenched from the melt with the learned potential PET-MAD, and partly relaxed in r²SCAN (our DFT code) with the channel's inner planes held. The barriers use this stack's line-up, HSE06 edges for the channel, and dielectric-dependent PBE0 edges for the vibrating glass. The channel is two mirrored halves, whose backs are capped with hydrogen and face each other across a gap.", "check_against_measurements": {"summary": "Barriers for holes were compared with 18 photoemission values from three groups, mostly of simple oxides on GaN. A change of insulator within one group's values was 0.63 eV off, against 1.03 eV for predicting no change, but among the metal oxides alone it was hardly better than predicting no change. Barriers for electrons failed the same check (1.6 eV off, no better than no change), and oxynitrides, the interface's own dipole and the other properties are unchecked.", "properties": {"barrier for holes": {"bar": "missed, with an error in a change of 0.63 eV, where 0.5 was allowed and predicting no change gives 1.03", "least_change_taken_as_resolved": "0.65 eV"}}, "failed": {"barrier for electrons": "an error in a change of 1.63 eV, against a bar of 0.50 and 1.60 for predicting no change"}}, "caveats": ["The learned potential treated Nd as La. DFT has Nd with its 4f shell in the core, so the edges leave out any 4f levels.", "The hybrid's gaps of these glasses can miss those of real films by about 2 eV either way. Silica's is 9.9 eV against a measured 8.9 (Afanas'ev and Stesmans, 2000), and MgO's barriers on GaN are 2.3 eV for holes and 0.1 for electrons, against a measured 1.2 and 2.8 (Supardan and colleagues, 2019)."], "caution": "Some of these results are doubtful; see the notes after them.", "quench_ps": 13.8, "barriers_ev": {"electrons": 1.702, "holes": 0.681}, "r2scan_gap_at_one_k_point_ev": 2.357, "largest_force_left_ev_angstrom": 0.402, "structure_from_learned_potential": {"lattice_angstrom": [[9.567, 5.524, 0.0], [-9.567, 5.524, 0.0], [0.0, 0.0, 47.465]], "sites_fractional": [["Ga", 0.0161, 0.5052, 0.5891], ["Ga", 0.174, 0.8382, 0.5886], ["Ga", 0.9994, 0.9864, 0.5917], ["Ga", 0.1657, 0.3332, 0.5826], ["Ga", 0.3363, 0.6721, 0.5813], ["Ga", 0.3331, 0.1737, 0.5945], ["Ga", 0.5045, 0.5057, 0.5945], ["Ga", 0.6698, 0.8392, 0.5919], ["Ga", 0.5009, 0.0092, 0.5928], ["Ga", 0.6698, 0.3366, 0.5917], ["Ga", 0.8435, 0.6648, 0.5938], ["Ga", 0.8367, 0.1695, 0.5937], ["N", 0.1719, 0.6726, 0.5742], ["N", 0.3364, 0.0109, 0.5779], ["N", 0.1628, 0.1631, 0.5782], ["N", 0.3361, 0.5018, 0.5775], ["N", 0.5033, 0.8404, 0.5774], ["N", 0.501, 0.3385, 0.5789], ["N", 0.6733, 0.6696, 0.5798], ["N", 0.84, 0.0035, 0.5788], ["N", 0.6722, 0.1704, 0.5782], ["N", 0.8429, 0.5008, 0.5783], ["N", 0.0022, 0.8282, 0.5765], ["N", 0.9991, 0.3314, 0.5758], ["Ga", 0.1649, 0.6673, 0.5339], ["Ga", 0.3347, 0.0024, 0.5368], ["Ga", 0.1663, 0.1629, 0.536], ["Ga", 0.3359, 0.4999, 0.5346], ["Ga", 0.5039, 0.8379, 0.5355], ["Ga", 0.5, 0.3335, 0.5375], ["Ga", 0.6684, 0.667, 0.5378], ["Ga", 0.835, 0.0014, 0.5373], ["Ga", 0.6679, 0.1678, 0.5372], ["Ga", 0.8337, 0.5004, 0.5369], ["Ga", 0.999, 0.8319, 0.536], ["Ga", 0.9969, 0.3321, 0.535], ["N", 0.0, 0.5, 0.5229], ["N", 0.1667, 0.8333, 0.5229], ["N", 0.0, 0.0, 0.5229], ["N", 0.1667, 0.3333, 0.5229], ["N", 0.3333, 0.6667, 0.5229], ["N", 0.3333, 0.1667, 0.5229], ["N", 0.5, 0.5, 0.5229], ["N", 0.6667, 0.8333, 0.5229], ["N", 0.5, 0.0, 0.5229], ["N", 0.6667, 0.3333, 0.5229], ["N", 0.8333, 0.6667, 0.5229], ["N", 0.8333, 0.1667, 0.5229], ["Ga", 0.0, 0.5, 0.4817], ["Ga", 0.1667, 0.8333, 0.4817], ["Ga", 0.0, 0.0, 0.4817], ["Ga", 0.1667, 0.3333, 0.4817], ["Ga", 0.3333, 0.6667, 0.4817], ["Ga", 0.3333, 0.1667, 0.4817], ["Ga", 0.5, 0.5, 0.4817], ["Ga", 0.6667, 0.8333, 0.4817], ["Ga", 0.5, 0.0, 0.4817], ["Ga", 0.6667, 0.3333, 0.4817], ["Ga", 0.8333, 0.6667, 0.4817], ["Ga", 0.8333, 0.1667, 0.4817], ["N", 0.1667, 0.6667, 0.4682], ["N", 0.3333, 1.0, 0.4682], ["N", 0.1667, 0.1667, 0.4682], ["N", 0.3333, 0.5, 0.4682], ["N", 0.5, 0.8333, 0.4682], ["N", 0.5, 0.3333, 0.4682], ["N", 0.6667, 0.6667, 0.4682], ["N", 0.8333, 1.0, 0.4682], ["N", 0.6667, 0.1667, 0.4682], ["N", 0.8333, 0.5, 0.4682], ["N", 0.0, 0.8333, 0.4682], ["N", 1.0, 0.3333, 0.4682], ["Ga", 0.1667, 0.6667, 0.427], ["Ga", 0.3333, 1.0, 0.427], ["Ga", 0.1667, 0.1667, 0.427], ["Ga", 0.3333, 0.5, 0.427], ["Ga", 0.5, 0.8333, 0.427], ["Ga", 0.5, 0.3333, 0.427], ["Ga", 0.6667, 0.6667, 0.427], ["Ga", 0.8333, 1.0, 0.427], ["Ga", 0.6667, 0.1667, 0.427], ["Ga", 0.8333, 0.5, 0.427], ["Ga", 0.0, 0.8333, 0.427], ["Ga", 1.0, 0.3333, 0.427], ["N", 0.0, 0.5, 0.4135], ["N", 0.1667, 0.8333, 0.4135], ["N", 0.0, 0.0, 0.4135], ["N", 0.1667, 0.3333, 0.4135], ["N", 0.3333, 0.6667, 0.4135], ["N", 0.3333, 0.1667, 0.4135], ["N", 0.5, 0.5, 0.4135], ["N", 0.6667, 0.8333, 0.4135], ["N", 0.5, 0.0, 0.4135], ["N", 0.6667, 0.3333, 0.4135], ["N", 0.8333, 0.6667, 0.4135], ["N", 0.8333, 0.1667, 0.4135], ["Ga", 0.0, 0.5, 0.3723], ["Ga", 0.1667, 0.8333, 0.3723], ["Ga", 0.0, 0.0, 0.3723], ["Ga", 0.1667, 0.3333, 0.3723], ["Ga", 0.3333, 0.6667, 0.3723], ["Ga", 0.3333, 0.1667, 0.3723], ["Ga", 0.5, 0.5, 0.3723], ["Ga", 0.6667, 0.8333, 0.3723], ["Ga", 0.5, 0.0, 0.3723], ["Ga", 0.6667, 0.3333, 0.3723], ["Ga", 0.8333, 0.6667, 0.3723], ["Ga", 0.8333, 0.1667, 0.3723], ["N", 0.1667, 0.6667, 0.3588], ["N", 0.3333, 1.0, 0.3588], ["N", 0.1667, 0.1667, 0.3588], ["N", 0.3333, 0.5, 0.3588], ["N", 0.5, 0.8333, 0.3588], ["N", 0.5, 0.3333, 0.3588], ["N", 0.6667, 0.6667, 0.3588], ["N", 0.8333, 1.0, 0.3588], ["N", 0.6667, 0.1667, 0.3588], ["N", 0.8333, 0.5, 0.3588], ["N", 0.0, 0.8333, 0.3588], ["N", 1.0, 0.3333, 0.3588], ["H", 0.3333, 1.0, 0.3373], ["H", 0.1667, 0.1667, 0.3373], ["H", 0.3333, 0.5, 0.3373], ["H", 0.5, 0.8333, 0.3373], ["H", 0.6667, 0.6667, 0.3373], ["H", 0.6667, 0.1667, 0.3373], ["H", 0.8333, 0.5, 0.3373], ["H", 0.0, 0.8333, 0.3373], ["H", 1.0, 0.3333, 0.3373], ["Ga", 0.9955, 0.5012, 0.999], ["Ga", 0.1599, 0.835, 0.0012], ["Ga", 0.9946, 0.9937, 0.0008], ["Ga", 0.1613, 0.3235, 0.9973], ["Ga", 0.3274, 0.6631, 0.0018], ["Ga", 0.3349, 0.168, 0.9986], ["Ga", 0.4975, 0.5029, 0.9977], ["Ga", 0.6628, 0.8453, 0.9995], ["Ga", 0.4862, 0.9908, 0.0025], ["Ga", 0.6642, 0.3245, 0.9991], ["Ga", 0.8278, 0.6606, 0.9995], ["Ga", 0.8306, 0.1639, 0.0076], ["N", 0.1617, 0.6664, 0.0135], ["N", 0.326, 0.0006, 0.0147], ["N", 0.1642, 0.162, 0.0129], ["N", 0.3266, 0.4942, 0.0122], ["N", 0.4929, 0.8283, 0.0147], ["N", 0.5019, 0.3367, 0.0122], ["N", 0.6643, 0.6728, 0.0112], ["N", 0.8329, 0.9997, 0.0154], ["N", 0.6594, 0.1571, 0.0142], ["N", 0.8266, 0.4936, 0.0133], ["N", 0.9917, 0.826, 0.0142], ["N", 0.9986, 0.334, 0.0122], ["Ga", 0.1661, 0.667, 0.0548], ["Ga", 0.3317, 0.0006, 0.0553], ["Ga", 0.167, 0.1663, 0.0541], ["Ga", 0.3329, 0.4987, 0.0541], ["Ga", 0.4996, 0.8325, 0.0555], ["Ga", 0.5001, 0.334, 0.0538], ["Ga", 0.6663, 0.6673, 0.0536], ["Ga", 0.8335, 0.9982, 0.0562], ["Ga", 0.6645, 0.1661, 0.0559], ["Ga", 0.8324, 0.4994, 0.0544], ["Ga", 0.9989, 0.832, 0.055], ["Ga", 0.0026, 0.3357, 0.0549], ["N", 0.0, 0.5, 0.0682], ["N", 0.1667, 0.8333, 0.0682], ["N", 0.0, 0.0, 0.0682], ["N", 0.1667, 0.3333, 0.0682], ["N", 0.3333, 0.6667, 0.0682], ["N", 0.3333, 0.1667, 0.0682], ["N", 0.5, 0.5, 0.0682], ["N", 0.6667, 0.8333, 0.0682], ["N", 0.5, 0.0, 0.0682], ["N", 0.6667, 0.3333, 0.0682], ["N", 0.8333, 0.6667, 0.0682], ["N", 0.8333, 0.1667, 0.0682], ["Ga", 0.0, 0.5, 0.1094], ["Ga", 0.1667, 0.8333, 0.1094], ["Ga", 0.0, 0.0, 0.1094], ["Ga", 0.1667, 0.3333, 0.1094], ["Ga", 0.3333, 0.6667, 0.1094], ["Ga", 0.3333, 0.1667, 0.1094], ["Ga", 0.5, 0.5, 0.1094], ["Ga", 0.6667, 0.8333, 0.1094], ["Ga", 0.5, 0.0, 0.1094], ["Ga", 0.6667, 0.3333, 0.1094], ["Ga", 0.8333, 0.6667, 0.1094], ["Ga", 0.8333, 0.1667, 0.1094], ["N", 0.1667, 0.6667, 0.1229], ["N", 0.3333, 1.0, 0.1229], ["N", 0.1667, 0.1667, 0.1229], ["N", 0.3333, 0.5, 0.1229], ["N", 0.5, 0.8333, 0.1229], ["N", 0.5, 0.3333, 0.1229], ["N", 0.6667, 0.6667, 0.1229], ["N", 0.8333, 1.0, 0.1229], ["N", 0.6667, 0.1667, 0.1229], ["N", 0.8333, 0.5, 0.1229], ["N", 0.0, 0.8333, 0.1229], ["N", 1.0, 0.3333, 0.1229], ["Ga", 0.1667, 0.6667, 0.1642], ["Ga", 0.3333, 1.0, 0.1642], ["Ga", 0.1667, 0.1667, 0.1642], ["Ga", 0.3333, 0.5, 0.1642], ["Ga", 0.5, 0.8333, 0.1642], ["Ga", 0.5, 0.3333, 0.1642], ["Ga", 0.6667, 0.6667, 0.1642], ["Ga", 0.8333, 1.0, 0.1642], ["Ga", 0.6667, 0.1667, 0.1642], ["Ga", 0.8333, 0.5, 0.1642], ["Ga", 0.0, 0.8333, 0.1642], ["Ga", 1.0, 0.3333, 0.1642], ["N", 0.0, 0.5, 0.1776], ["N", 0.1667, 0.8333, 0.1776], ["N", 0.0, 0.0, 0.1776], ["N", 0.1667, 0.3333, 0.1776], ["N", 0.3333, 0.6667, 0.1776], ["N", 0.3333, 0.1667, 0.1776], ["N", 0.5, 0.5, 0.1776], ["N", 0.6667, 0.8333, 0.1776], ["N", 0.5, 0.0, 0.1776], ["N", 0.6667, 0.3333, 0.1776], ["N", 0.8333, 0.6667, 0.1776], ["N", 0.8333, 0.1667, 0.1776], ["Ga", 0.0, 0.5, 0.2189], ["Ga", 0.1667, 0.8333, 0.2189], ["Ga", 0.0, 0.0, 0.2189], ["Ga", 0.1667, 0.3333, 0.2189], ["Ga", 0.3333, 0.6667, 0.2189], ["Ga", 0.3333, 0.1667, 0.2189], ["Ga", 0.5, 0.5, 0.2189], ["Ga", 0.6667, 0.8333, 0.2189], ["Ga", 0.5, 0.0, 0.2189], ["Ga", 0.6667, 0.3333, 0.2189], ["Ga", 0.8333, 0.6667, 0.2189], ["Ga", 0.8333, 0.1667, 0.2189], ["N", 0.1667, 0.6667, 0.2324], ["N", 0.3333, 1.0, 0.2324], ["N", 0.1667, 0.1667, 0.2324], ["N", 0.3333, 0.5, 0.2324], ["N", 0.5, 0.8333, 0.2324], ["N", 0.5, 0.3333, 0.2324], ["N", 0.6667, 0.6667, 0.2324], ["N", 0.8333, 1.0, 0.2324], ["N", 0.6667, 0.1667, 0.2324], ["N", 0.8333, 0.5, 0.2324], ["N", 0.0, 0.8333, 0.2324], ["N", 1.0, 0.3333, 0.2324], ["H", 0.3333, 1.0, 0.2538], ["H", 0.1667, 0.1667, 0.2538], ["H", 0.3333, 0.5, 0.2538], ["H", 0.5, 0.8333, 0.2538], ["H", 0.6667, 0.6667, 0.2538], ["H", 0.6667, 0.1667, 0.2538], ["H", 0.8333, 0.5, 0.2538], ["H", 0.0, 0.8333, 0.2538], ["H", 1.0, 0.3333, 0.2538], ["O", 0.5207, 0.9894, 0.7118], ["O", 0.9349, 0.0417, 0.9088], ["O", 0.8734, 0.6675, 0.6326], ["Nd", 0.0661, 0.1587, 0.652], ["O", 0.3327, 0.3135, 0.9094], ["O", 0.4886, 0.5286, 0.6324], ["O", 0.5014, 0.3072, 0.8398], ["O", 0.9876, 0.5198, 0.9609], ["O", 0.5068, 0.7411, 0.7348], ["O", 0.5043, 0.3391, 0.784], ["Ta", 0.4746, 0.6745, 0.8723], ["Nd", 0.644, 0.0306, 0.6618], ["O", 0.5276, 0.6109, 0.788], ["O", 0.9439, 0.1259, 0.732], ["Nd", 0.3187, 0.8312, 0.7884], ["O", 0.8619, 0.5966, 0.8505], ["Nd", 0.723, 0.3198, 0.8677], ["Nd", 0.8948, 0.4322, 0.6539], ["O", 0.6995, 0.2708, 0.6821], ["O", 0.9304, 0.4289, 0.7104], ["O", 0.9432, 0.8162, 0.687], ["O", 0.8665, 0.1985, 0.6322], ["Nd", 0.6856, 0.8876, 0.8192], ["O", 0.0436, 0.7115, 0.7852], ["Ta", 0.953, 0.975, 0.7126], ["Nd", 0.2902, 0.5896, 0.6536], ["O", 0.9664, 0.9633, 0.9632], ["O", 0.942, 0.7704, 0.9124], ["O", 0.5748, 0.6249, 0.8485], ["Nd", 0.2978, 0.484, 0.9317], ["O", 0.6759, 0.9198, 0.9634], ["O", 0.7911, 0.8408, 0.7337], ["Nd", 0.3198, 0.065, 0.723], ["O", 0.4021, 0.8955, 0.9119], ["O", 0.071, 0.9284, 0.7378], ["Ta", 0.3999, 0.174, 0.8054], ["O", 0.1314, 0.8054, 0.8393], ["O", 0.3052, 0.5145, 0.8781], ["O", 0.7811, 0.5271, 0.7341], ["Nd", 0.6244, 0.0803, 0.9345], ["O", 0.7863, 0.1556, 0.8445], ["Nd", 0.7732, 0.8163, 0.9362], ["O", 0.1446, 0.3762, 0.6716], ["Ta", 0.2847, 0.8037, 0.9427], ["O", 0.8025, 0.472, 0.9108], ["Ta", 0.0012, 0.6169, 0.8211], ["O", 0.0196, 0.9491, 0.6304], ["Nd", 0.7038, 0.0002, 0.7487], ["O", 0.8411, 0.7898, 0.8128], ["O", 0.5483, 0.9064, 0.7848], ["Ta", 0.9403, 0.6119, 0.9326], ["O", 0.5067, 0.0347, 0.63], ["O", 0.6595, 0.2733, 0.9617], ["Nd", 0.0262, 0.9461, 0.7873], ["O", 0.6782, 0.3678, 0.6298], ["O", 0.82, 0.6403, 0.9598], ["Nd", 0.9645, 0.8366, 0.8658], ["O", 0.4346, 0.9557, 0.9649], ["O", 0.6676, 0.8662, 0.6293], ["O", 0.0472, 0.2264, 0.8585], ["O", 0.494, 0.5123, 0.9586], ["O", 0.0489, 0.6569, 0.6727], ["Nd", 0.3481, 0.9638, 0.8681], ["Nd", 0.7283, 0.7403, 0.6577], ["Nd", 0.1108, 0.3622, 0.7184], ["O", 0.3104, 0.0432, 0.7742], ["O", 0.1882, 0.8149, 0.6261], ["O", 0.8453, 0.4288, 0.8119], ["O", 0.5886, 0.5502, 0.6863], ["O", 0.3529, 0.1766, 0.9601], ["O", 0.5429, 0.1872, 0.8968], ["O", 0.3249, 0.4131, 0.7454], ["Nd", 0.0275, 0.682, 0.7228], ["O", 0.2733, 0.8268, 0.7361], ["Nd", 0.9741, 0.2935, 0.8138], ["O", 0.1911, 0.0345, 0.8816], ["Nd", 0.1521, 0.0888, 0.9328], ["O", 0.7237, 0.2242, 0.7481], ["O", 0.2379, 0.6102, 0.7027], ["Nd", 0.5919, 0.5695, 0.7324], ["O", 0.1546, 0.3018, 0.9589], ["Ta", 0.4011, 0.787, 0.7129], ["O", 0.0917, 0.5078, 0.624], ["O", 0.152, 0.8402, 0.961], ["Nd", 0.5042, 0.3378, 0.6597], ["Nd", 0.5427, 0.3547, 0.9337], ["O", 0.7926, 0.9223, 0.8638], ["O", 0.2298, 0.3665, 0.8079], ["Nd", 0.6623, 0.5263, 0.8144], ["Ta", 0.8795, 0.1101, 0.8774], ["O", 0.1374, 0.1316, 0.6975], ["O", 0.4714, 0.785, 0.6756], ["O", 0.8023, 0.1973, 0.8994], ["O", 0.3059, 0.2118, 0.6311], ["O", 0.4652, 0.8176, 0.8532], ["O", 0.2274, 0.942, 0.6794], ["O", 0.1136, 0.5433, 0.8269], ["O", 0.1332, 0.6797, 0.9173], ["O", 0.5293, 0.2991, 0.7163], ["Ta", 0.3361, 0.4953, 0.7805], ["Ta", 0.0815, 0.8265, 0.6556], ["O", 0.3154, 0.671, 0.9617], ["O", 0.5475, 0.7114, 0.9084], ["O", 0.2224, 0.1219, 0.8199], ["O", 0.2442, 0.5907, 0.7726], ["Ta", 0.7233, 0.3392, 0.7207], ["Nd", 0.285, 0.2852, 0.8613], ["O", 0.4445, 0.0454, 0.822], ["O", 0.8794, 0.0583, 0.7926], ["O", 0.8538, 0.9943, 0.6796]]}, "structure_after_r2scan": {"lattice_angstrom": [[9.567, 5.524, 0.0], [-9.567, 5.524, 0.0], [0.0, 0.0, 47.465]], "sites_fractional": [["Ga", 0.0223, 0.508, 0.5895], ["Ga", 0.1712, 0.8375, 0.5884], ["Ga", 0.0041, 0.992, 0.5912], ["Ga", 0.1658, 0.3447, 0.5876], ["Ga", 0.329, 0.666, 0.5865], ["Ga", 0.3335, 0.177, 0.596], ["Ga", 0.5094, 0.5058, 0.5928], ["Ga", 0.6696, 0.8372, 0.5925], ["Ga", 0.4997, 0.0098, 0.5938], ["Ga", 0.6795, 0.3389, 0.5933], ["Ga", 0.8392, 0.6696, 0.5932], ["Ga", 0.8362, 0.1647, 0.593], ["N", 0.1729, 0.6743, 0.574], ["N", 0.3345, 0.0114, 0.5787], ["N", 0.1656, 0.1727, 0.5794], ["N", 0.3404, 0.5033, 0.5774], ["N", 0.4989, 0.8369, 0.5793], ["N", 0.5071, 0.3373, 0.5797], ["N", 0.6726, 0.6712, 0.5783], ["N", 0.8397, 0.001, 0.5784], ["N", 0.6727, 0.1691, 0.5785], ["N", 0.8484, 0.5067, 0.5791], ["N", 0.0019, 0.8311, 0.5761], ["N", 0.996, 0.3312, 0.5762], ["Ga", 0.1664, 0.6676, 0.5342], ["Ga", 0.3345, 0.0028, 0.5374], ["Ga", 0.1669, 0.1662, 0.5371], ["Ga", 0.3354, 0.5002, 0.5355], ["Ga", 0.5013, 0.8356, 0.537], ["Ga", 0.5011, 0.3333, 0.5381], ["Ga", 0.668, 0.6675, 0.5373], ["Ga", 0.8346, 0.0007, 0.5372], ["Ga", 0.6678, 0.1675, 0.5375], ["Ga", 0.835, 0.5012, 0.5375], ["Ga", 0.9991, 0.8322, 0.5359], ["Ga", 0.9977, 0.3319, 0.5356], ["N", 0.0, 0.5, 0.5229], ["N", 0.1667, 0.8333, 0.5229], ["N", 0.0, 0.0, 0.5229], ["N", 0.1667, 0.3333, 0.5229], ["N", 0.3333, 0.6667, 0.5229], ["N", 0.3333, 0.1667, 0.5229], ["N", 0.5, 0.5, 0.5229], ["N", 0.6667, 0.8333, 0.5229], ["N", 0.5, 0.0, 0.5229], ["N", 0.6667, 0.3333, 0.5229], ["N", 0.8333, 0.6667, 0.5229], ["N", 0.8333, 0.1667, 0.5229], ["Ga", 0.0, 0.5, 0.4817], ["Ga", 0.1667, 0.8333, 0.4817], ["Ga", 0.0, 0.0, 0.4817], ["Ga", 0.1667, 0.3333, 0.4817], ["Ga", 0.3333, 0.6667, 0.4817], ["Ga", 0.3333, 0.1667, 0.4817], ["Ga", 0.5, 0.5, 0.4817], ["Ga", 0.6667, 0.8333, 0.4817], ["Ga", 0.5, 0.0, 0.4817], ["Ga", 0.6667, 0.3333, 0.4817], ["Ga", 0.8333, 0.6667, 0.4817], ["Ga", 0.8333, 0.1667, 0.4817], ["N", 0.1667, 0.6667, 0.4682], ["N", 0.3333, 1.0, 0.4682], ["N", 0.1667, 0.1667, 0.4682], ["N", 0.3333, 0.5, 0.4682], ["N", 0.5, 0.8333, 0.4682], ["N", 0.5, 0.3333, 0.4682], ["N", 0.6667, 0.6667, 0.4682], ["N", 0.8333, 1.0, 0.4682], ["N", 0.6667, 0.1667, 0.4682], ["N", 0.8333, 0.5, 0.4682], ["N", 0.0, 0.8333, 0.4682], ["N", 1.0, 0.3333, 0.4682], ["Ga", 0.1667, 0.6667, 0.427], ["Ga", 0.3333, 1.0, 0.427], ["Ga", 0.1667, 0.1667, 0.427], ["Ga", 0.3333, 0.5, 0.427], ["Ga", 0.5, 0.8333, 0.427], ["Ga", 0.5, 0.3333, 0.427], ["Ga", 0.6667, 0.6667, 0.427], ["Ga", 0.8333, 1.0, 0.427], ["Ga", 0.6667, 0.1667, 0.427], ["Ga", 0.8333, 0.5, 0.427], ["Ga", 0.0, 0.8333, 0.427], ["Ga", 1.0, 0.3333, 0.427], ["N", 0.0, 0.5, 0.4135], ["N", 0.1667, 0.8333, 0.4135], ["N", 0.0, 0.0, 0.4135], ["N", 0.1667, 0.3333, 0.4135], ["N", 0.3333, 0.6667, 0.4135], ["N", 0.3333, 0.1667, 0.4135], ["N", 0.5, 0.5, 0.4135], ["N", 0.6667, 0.8333, 0.4135], ["N", 0.5, 0.0, 0.4135], ["N", 0.6667, 0.3333, 0.4135], ["N", 0.8333, 0.6667, 0.4135], ["N", 0.8333, 0.1667, 0.4135], ["Ga", 0.0, 0.5, 0.3723], ["Ga", 0.1667, 0.8333, 0.3723], ["Ga", 0.0, 0.0, 0.3723], ["Ga", 0.1667, 0.3333, 0.3723], ["Ga", 0.3333, 0.6667, 0.3723], ["Ga", 0.3333, 0.1667, 0.3723], ["Ga", 0.5, 0.5, 0.3723], ["Ga", 0.6667, 0.8333, 0.3723], ["Ga", 0.5, 0.0, 0.3723], ["Ga", 0.6667, 0.3333, 0.3723], ["Ga", 0.8333, 0.6667, 0.3723], ["Ga", 0.8333, 0.1667, 0.3723], ["N", 0.1667, 0.6667, 0.3588], ["N", 0.3333, 1.0, 0.3588], ["N", 0.1667, 0.1667, 0.3588], ["N", 0.3333, 0.5, 0.3588], ["N", 0.5, 0.8333, 0.3588], ["N", 0.5, 0.3333, 0.3588], ["N", 0.6667, 0.6667, 0.3588], ["N", 0.8333, 1.0, 0.3588], ["N", 0.6667, 0.1667, 0.3588], ["N", 0.8333, 0.5, 0.3588], ["N", 0.0, 0.8333, 0.3588], ["N", 1.0, 0.3333, 0.3588], ["H", 0.3333, 1.0, 0.3373], ["H", 0.1667, 0.1667, 0.3373], ["H", 0.3333, 0.5, 0.3373], ["H", 0.5, 0.8333, 0.3373], ["H", 0.6667, 0.6667, 0.3373], ["H", 0.6667, 0.1667, 0.3373], ["H", 0.8333, 0.5, 0.3373], ["H", 0.0, 0.8333, 0.3373], ["H", 1.0, 0.3333, 0.3373], ["Ga", 0.9951, 0.5001, 0.9998], ["Ga", 0.1607, 0.8339, 0.0006], ["Ga", 0.9968, 0.995, 1.0], ["Ga", 0.1622, 0.3234, 0.9964], ["Ga", 0.328, 0.6625, 0.0011], ["Ga", 0.334, 0.1662, 0.9981], ["Ga", 0.499, 0.5016, 0.9977], ["Ga", 0.6637, 0.8459, 0.9989], ["Ga", 0.487, 0.9902, 0.0019], ["Ga", 0.6635, 0.3218, 0.999], ["Ga", 0.8282, 0.6612, 0.9997], ["Ga", 0.8297, 0.1614, 0.0061], ["N", 0.1629, 0.6662, 0.0136], ["N", 0.3264, 0.9996, 0.0144], ["N", 0.1653, 0.1628, 0.0128], ["N", 0.3276, 0.494, 0.012], ["N", 0.4935, 0.8275, 0.0145], ["N", 0.5015, 0.3346, 0.0122], ["N", 0.6644, 0.6728, 0.0115], ["N", 0.8343, 0.9991, 0.0152], ["N", 0.6597, 0.1556, 0.0145], ["N", 0.8252, 0.4929, 0.0135], ["N", 0.9935, 0.8269, 0.014], ["N", 0.9984, 0.3321, 0.012], ["Ga", 0.1665, 0.6673, 0.0546], ["Ga", 0.3317, 0.0005, 0.0549], ["Ga", 0.1671, 0.1665, 0.0538], ["Ga", 0.3328, 0.4986, 0.0537], ["Ga", 0.4995, 0.8323, 0.0551], ["Ga", 0.5, 0.3337, 0.0536], ["Ga", 0.6662, 0.6675, 0.0534], ["Ga", 0.8337, 0.9984, 0.0557], ["Ga", 0.6647, 0.1658, 0.0556], ["Ga", 0.8319, 0.4993, 0.0544], ["Ga", 0.9992, 0.8324, 0.0547], ["Ga", 0.0022, 0.3349, 0.0545], ["N", 0.0, 0.5, 0.0682], ["N", 0.1667, 0.8333, 0.0682], ["N", 0.0, 0.0, 0.0682], ["N", 0.1667, 0.3333, 0.0682], ["N", 0.3333, 0.6667, 0.0682], ["N", 0.3333, 0.1667, 0.0682], ["N", 0.5, 0.5, 0.0682], ["N", 0.6667, 0.8333, 0.0682], ["N", 0.5, 0.0, 0.0682], ["N", 0.6667, 0.3333, 0.0682], ["N", 0.8333, 0.6667, 0.0682], ["N", 0.8333, 0.1667, 0.0682], ["Ga", 0.0, 0.5, 0.1094], ["Ga", 0.1667, 0.8333, 0.1094], ["Ga", 0.0, 0.0, 0.1094], ["Ga", 0.1667, 0.3333, 0.1094], ["Ga", 0.3333, 0.6667, 0.1094], ["Ga", 0.3333, 0.1667, 0.1094], ["Ga", 0.5, 0.5, 0.1094], ["Ga", 0.6667, 0.8333, 0.1094], ["Ga", 0.5, 0.0, 0.1094], ["Ga", 0.6667, 0.3333, 0.1094], ["Ga", 0.8333, 0.6667, 0.1094], ["Ga", 0.8333, 0.1667, 0.1094], ["N", 0.1667, 0.6667, 0.1229], ["N", 0.3333, 1.0, 0.1229], ["N", 0.1667, 0.1667, 0.1229], ["N", 0.3333, 0.5, 0.1229], ["N", 0.5, 0.8333, 0.1229], ["N", 0.5, 0.3333, 0.1229], ["N", 0.6667, 0.6667, 0.1229], ["N", 0.8333, 1.0, 0.1229], ["N", 0.6667, 0.1667, 0.1229], ["N", 0.8333, 0.5, 0.1229], ["N", 0.0, 0.8333, 0.1229], ["N", 1.0, 0.3333, 0.1229], ["Ga", 0.1667, 0.6667, 0.1642], ["Ga", 0.3333, 1.0, 0.1642], ["Ga", 0.1667, 0.1667, 0.1642], ["Ga", 0.3333, 0.5, 0.1642], ["Ga", 0.5, 0.8333, 0.1642], ["Ga", 0.5, 0.3333, 0.1642], ["Ga", 0.6667, 0.6667, 0.1642], ["Ga", 0.8333, 1.0, 0.1642], ["Ga", 0.6667, 0.1667, 0.1642], ["Ga", 0.8333, 0.5, 0.1642], ["Ga", 0.0, 0.8333, 0.1642], ["Ga", 1.0, 0.3333, 0.1642], ["N", 0.0, 0.5, 0.1776], ["N", 0.1667, 0.8333, 0.1776], ["N", 0.0, 0.0, 0.1776], ["N", 0.1667, 0.3333, 0.1776], ["N", 0.3333, 0.6667, 0.1776], ["N", 0.3333, 0.1667, 0.1776], ["N", 0.5, 0.5, 0.1776], ["N", 0.6667, 0.8333, 0.1776], ["N", 0.5, 0.0, 0.1776], ["N", 0.6667, 0.3333, 0.1776], ["N", 0.8333, 0.6667, 0.1776], ["N", 0.8333, 0.1667, 0.1776], ["Ga", 0.0, 0.5, 0.2189], ["Ga", 0.1667, 0.8333, 0.2189], ["Ga", 0.0, 0.0, 0.2189], ["Ga", 0.1667, 0.3333, 0.2189], ["Ga", 0.3333, 0.6667, 0.2189], ["Ga", 0.3333, 0.1667, 0.2189], ["Ga", 0.5, 0.5, 0.2189], ["Ga", 0.6667, 0.8333, 0.2189], ["Ga", 0.5, 0.0, 0.2189], ["Ga", 0.6667, 0.3333, 0.2189], ["Ga", 0.8333, 0.6667, 0.2189], ["Ga", 0.8333, 0.1667, 0.2189], ["N", 0.1667, 0.6667, 0.2324], ["N", 0.3333, 1.0, 0.2324], ["N", 0.1667, 0.1667, 0.2324], ["N", 0.3333, 0.5, 0.2324], ["N", 0.5, 0.8333, 0.2324], ["N", 0.5, 0.3333, 0.2324], ["N", 0.6667, 0.6667, 0.2324], ["N", 0.8333, 1.0, 0.2324], ["N", 0.6667, 0.1667, 0.2324], ["N", 0.8333, 0.5, 0.2324], ["N", 0.0, 0.8333, 0.2324], ["N", 1.0, 0.3333, 0.2324], ["H", 0.3333, 1.0, 0.2538], ["H", 0.1667, 0.1667, 0.2538], ["H", 0.3333, 0.5, 0.2538], ["H", 0.5, 0.8333, 0.2538], ["H", 0.6667, 0.6667, 0.2538], ["H", 0.6667, 0.1667, 0.2538], ["H", 0.8333, 0.5, 0.2538], ["H", 0.0, 0.8333, 0.2538], ["H", 1.0, 0.3333, 0.2538], ["O", 0.5088, 0.9706, 0.7069], ["O", 0.9328, 0.0159, 0.9056], ["O", 0.8478, 0.6901, 0.6319], ["Nd", 0.0421, 0.128, 0.6549], ["O", 0.3365, 0.3102, 0.9096], ["O", 0.5065, 0.5272, 0.6312], ["O", 0.4661, 0.2833, 0.8359], ["O", 0.9814, 0.5178, 0.9623], ["O", 0.5259, 0.7356, 0.7319], ["O", 0.47, 0.3493, 0.7817], ["Ta", 0.4781, 0.678, 0.8741], ["Nd", 0.6372, 0.013, 0.6614], ["O", 0.5386, 0.6184, 0.7906], ["O", 0.955, 0.1207, 0.7353], ["Nd", 0.3184, 0.8384, 0.7839], ["O", 0.839, 0.5667, 0.8533], ["Nd", 0.7484, 0.3279, 0.8732], ["Nd", 0.9204, 0.39, 0.6574], ["O", 0.7122, 0.2469, 0.681], ["O", 0.9389, 0.4126, 0.7104], ["O", 0.9187, 0.8044, 0.6869], ["O", 0.8705, 0.1807, 0.6317], ["Nd", 0.6612, 0.8452, 0.8173], ["O", 0.0672, 0.7356, 0.791], ["Ta", 0.9562, 0.9646, 0.7149], ["Nd", 0.3212, 0.5418, 0.6559], ["O", 0.977, 0.9742, 0.9624], ["O", 0.9353, 0.7612, 0.9115], ["O", 0.5701, 0.6178, 0.8508], ["Nd", 0.3151, 0.4874, 0.9319], ["O", 0.6831, 0.9257, 0.9633], ["O", 0.8203, 0.8504, 0.7431], ["Nd", 0.3196, 0.0355, 0.7182], ["O", 0.396, 0.8954, 0.911], ["O", 0.0779, 0.9075, 0.7352], ["Ta", 0.3695, 0.1653, 0.8005], ["O", 0.1095, 0.7763, 0.8476], ["O", 0.3106, 0.5156, 0.8813], ["O", 0.7733, 0.5131, 0.7277], ["Nd", 0.6134, 0.0748, 0.9334], ["O", 0.8075, 0.1837, 0.8471], ["Nd", 0.7829, 0.823, 0.936], ["O", 0.1142, 0.3493, 0.6705], ["Ta", 0.2824, 0.7981, 0.9419], ["O", 0.7993, 0.4657, 0.9143], ["Ta", 0.9785, 0.6036, 0.8222], ["O", 0.0394, 0.9561, 0.6289], ["Nd", 0.7074, 0.9889, 0.7503], ["O", 0.8352, 0.768, 0.8167], ["O", 0.5483, 0.9015, 0.7843], ["Ta", 0.941, 0.6133, 0.9336], ["O", 0.5058, 0.0433, 0.6309], ["O", 0.6518, 0.2617, 0.9622], ["Nd", 0.9872, 0.909, 0.7833], ["O", 0.7114, 0.3705, 0.6311], ["O", 0.8241, 0.6518, 0.9604], ["Nd", 0.9529, 0.8304, 0.8659], ["O", 0.4314, 0.9455, 0.965], ["O", 0.6784, 0.8643, 0.6301], ["O", 0.0425, 0.1856, 0.8572], ["O", 0.4993, 0.5081, 0.9589], ["O", 0.989, 0.6162, 0.6682], ["Nd", 0.3242, 0.9376, 0.8651], ["Nd", 0.6977, 0.7246, 0.6622], ["Nd", 0.1119, 0.3412, 0.7184], ["O", 0.3464, 0.0597, 0.7663], ["O", 0.1582, 0.7852, 0.6251], ["O", 0.8195, 0.4709, 0.8022], ["O", 0.522, 0.5154, 0.6857], ["O", 0.3483, 0.1696, 0.9597], ["O", 0.5558, 0.1986, 0.8992], ["O", 0.3096, 0.4152, 0.7475], ["Nd", 0.0278, 0.6775, 0.7154], ["O", 0.2722, 0.8006, 0.7332], ["Nd", 0.9891, 0.2611, 0.8156], ["O", 0.1912, 0.0368, 0.88], ["Nd", 0.1558, 0.0968, 0.9307], ["O", 0.7201, 0.2089, 0.7464], ["O", 0.2496, 0.5882, 0.7001], ["Nd", 0.5531, 0.4999, 0.732], ["O", 0.1601, 0.3046, 0.9581], ["Ta", 0.4076, 0.7672, 0.7105], ["O", 0.1492, 0.5041, 0.6194], ["O", 0.1491, 0.8323, 0.9606], ["Nd", 0.5236, 0.3308, 0.6577], ["Nd", 0.5401, 0.3448, 0.9339], ["O", 0.7576, 0.9107, 0.8632], ["O", 0.2446, 0.3765, 0.8146], ["Nd", 0.6444, 0.5075, 0.8167], ["Ta", 0.8681, 0.093, 0.8766], ["O", 0.1345, 0.1204, 0.6986], ["O", 0.482, 0.7645, 0.6727], ["O", 0.8053, 0.1799, 0.9026], ["O", 0.319, 0.2195, 0.6331], ["O", 0.4572, 0.8094, 0.8529], ["O", 0.1825, 0.8793, 0.6812], ["O", 0.048, 0.4874, 0.8295], ["O", 0.1289, 0.6696, 0.9178], ["O", 0.5294, 0.2816, 0.7119], ["Ta", 0.3465, 0.493, 0.7847], ["Ta", 0.0446, 0.797, 0.6526], ["O", 0.313, 0.6634, 0.9611], ["O", 0.5551, 0.7163, 0.9104], ["O", 0.1835, 0.1049, 0.8079], ["O", 0.2668, 0.6017, 0.7817], ["Ta", 0.7309, 0.3245, 0.7183], ["Nd", 0.2834, 0.2766, 0.8621], ["O", 0.3879, 0.0194, 0.8194], ["O", 0.8553, 0.0309, 0.7939], ["O", 0.8395, 0.9862, 0.6839]]}, "definitions": "The barrier for holes is the channel's valence edge less the insulator's, and that for electrons is the insulator's conduction edge less the channel's. By our own rule, the glass's valence edge passes over one filled level for every 20 anions, which in oxides usually puts it 0.2 to 0.7 eV under the highest, and with nitrogen can put it further. Its conduction edge passes over up to as many empty levels that are spread over fewer than ten atoms.", "notes_on_the_results": {"known_limit": "Against 12 measured cases on GaN and SiC, ten of this method's conduction edges were within about 0.8 eV, as often high as low. MgO's was about 3 eV too low, and that of an oxide of Al and Ti 1.5 eV too high. So a change in the barrier for electrons between insulators was no better than predicting none. Where our DFT code holds a lanthanide's 4f shell in the core, it uses pslibrary's PAW files with an added f projector. That projector was set by agreement with VASP, so a repeat in VASP isn't wholly independent. "}, "run_times": ["r²SCAN and HSE06 on the channel's crystal in our DFT code (4 atoms): 11 s on 16 vCPUs (Intel Xeon).", "melt, quench and vibrations of the glass with PET-MAD, 6 runs (95 atoms): 1,737 to 1,846 s each on 4 vCPUs (AMD EPYC).", "r²SCAN relaxation of the glass in our DFT code, 6 runs (95 atoms): 216 to 646 s each on 16 vCPUs (AMD EPYC, Intel Xeon).", "levels of the glass in our DFT code, once with HSE06 and twice with dielectric-dependent PBE0, 6 runs (95 atoms): 263 to 421 s each on 16 vCPUs (AMD EPYC, Intel Xeon).", "melt and quench of the insulator on the channel with PET-MAD, 10 runs (278 atoms): 672 to 1,370 s each on 16 vCPUs (AMD EPYC, Intel Xeon).", "r²SCAN relaxation of the stack in our DFT code, 10 runs (368 atoms): 558 to 1,104 s each on 16 vCPUs (AMD EPYC, Intel Xeon)."]}